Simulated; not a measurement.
{"formula": "RhPSe", "space_group": "P2_13", "property": "doping limits", "method": {"name": "r²SCAN supercells of the charged native defects, at one k-point, corrected for their size, and set against HSE06's band edges", "program": "VASP 6.6.1, with our DFT code for the band edges and the permittivity, and pydefect 0.10.1 for the correction", "known_error": "Where two crystals' limits differed by 0.75 eV or more, the one with the lower value had reached the higher measured carrier density in 26 of 26 p-type pairs, mostly against three oxides, and 36 of 47 n-type ones, and in wide gaps the limits can be too hopeful by 0.7 eV or more."}, "notes": ["A limit is the Fermi level at which the first of these native defects costs nothing, and says nothing of whether a dopant dissolves or is shallow.", "The remaining notes are on the crystal's structure and ground state.", "A real form can lie above another if it is made at high pressure or temperature. DFT can also misrank two forms, as r²SCAN puts rutile above anatase, and hcp Co above bcc.", "The gap in r²SCAN is typically 20 to 30% too narrow, by our tests."], "structure": {"cell": {"a": 5.826}, "sites": [["Rh", "4a", 0.0138, 0.0138, 0.0138], ["P", "4a", 0.6135, 0.6135, 0.6135], ["Se", "4a", 0.3847, 0.3847, 0.3847]], "relaxed_in": "r²SCAN", "starting_structure": "a calculated one from the Materials Project"}, "values": {"host_band_gap_eV": 1.85, "p_type_limit_above_valence_band_eV": 0.27, "n_type_limit_below_conduction_band_eV": 0.04, "growth_for_these_limits": "the best for each doping"}, "ground_state": {"method": "r²SCAN", "program": "our DFT code", "energy_above_hull_meV_per_atom": 20, "magnetic_order": "none"}, "notes_on_the_results": {"notes": ["The limits are from vacancies of Rh, P and Se; the vacancy of a whole PSe group; interstitial Rh, P and Se; the antisites Rh on P, Rh on Se, P on Rh, P on Se, Se on Rh and Se on P. Net charges are in brackets, with any spin. The elements' usual charges are no guide here, so each is taken with its electrons paired at growing charges of both signs, up to one that is too great for it, and beyond 4 only as far as its ions' full charges lead. Unpaired electrons are tried where one of those states has a level for them. A listed state needn't be the defect's stable one anywhere in the gap, and at a high charge may include carriers that the host traps beside it. A defect that rebuilds its bonds in a way that wasn't calculated may cost less, which would make a limit too hopeful. No group was calculated as an interstitial. The supercell has 48 atoms, and its images lie 10.1 Å apart. There, at one mean-value k-point, away from Γ, VASP relaxed 186 defect structures with PBEsol, and then, with r²SCAN, each defect's best at each charge that it held. A relaxation stops, often at its first step in the second functional, once it is predicted to gain under 4 meV more in the first or 8 meV in the second, and that gain is counted. One that runs out of steps may have up to 50 meV left. The size correction (after Kumagai and Oba) uses a static permittivity of 20.", "Aligned by the mean electrostatic potential, HSE06's valence-band top lies 0.29 eV below r²SCAN's, and its conduction-band bottom 0.18 eV above r²SCAN's, whose gap is 1.38 eV with the supercell's settings. The chemical potentials are bounded by the crystal's competing phases, calculated in our DFT code with r²SCAN at 0 K. Any lower form of its own formula is ignored.", "p-type limit: 0.27 eV, counted from the valence-band top into the gap. With the Fermi level there, Se on P (+) costs nothing. By HSE06's edges that is too near the edge to tell whether p-type doping is hindered. This is in the growth that favours p-type doping most, with chemical potentials, counted from the elements at 0 K, of −0.95 eV for Rh, −0.64 eV for P and −0.63 eV for Se, in equilibrium with solid RhP₂ from the Materials Project and solid Rh₂P from the Materials Project.", "In that growth, with the Fermi level at the valence-band top, the formation energies, in the order in which the donors would pin it, are −0.27 eV for Se on P (+), 1.13 eV for P on Rh (2+), 1.71 eV for P on Rh (3+, spin 1/2), 3.37 eV for interstitial P (5+), 2.96 eV for Se on Rh (4+, spin 1/2), 2.32 eV for Se on Rh (3+), 3.16 eV for the Rh vacancy (4+, spin 1/2), 1.69 eV for the Se vacancy (2+), 2.63 eV for the Rh vacancy (3+), 3.69 eV for interstitial Rh (4+, spin 1/2), 3.72 eV for interstitial P (4+, spin 1/2), 5.05 eV for interstitial Se (5+, spin 1/2), 4.35 eV for interstitial Se (4+), 2.22 eV for Se on Rh (2+, spin 1/2), 3.45 eV for interstitial P (3+), 5.84 eV for Rh on Se (5+), 4.71 eV for Rh on P (4+), 3.59 eV for interstitial Rh (3+), 4.25 eV for interstitial Se (3+, spin 1/2), 4.40 eV for Rh on Se (3+), 2.93 eV for the Rh vacancy (2+, spin 1/2), 3.19 eV for Rh on P (2+, spin 1), 3.53 eV for Rh on Se (2+, spin 1/2), 1.87 eV for P on Rh (+, spin 1/2), 1.89 eV for P on Se (+), 1.92 eV for the P vacancy (+), 3.92 eV for interstitial P (2+, spin 1/2), 4.01 eV for interstitial Rh (2+, spin 1/2), 2.27 eV for the Se vacancy (+, spin 1/2), 2.33 eV for Se on Rh (+), 4.79 eV for interstitial Se (2+), 2.85 eV for Rh on P (+, spin 1/2), 3.32 eV for the Rh vacancy (+, spin 1), 3.38 eV for Rh on Se (+, spin 1), 3.74 eV for the PSe vacancy (+), 4.45 eV for interstitial P (+), 4.69 eV for interstitial Rh (+) and 6.02 eV for interstitial Se (+, spin 1/2). Where a defect costs more at a greater charge, by these energies it never takes that charge with the Fermi level in the gap. Se on P (+) has 1 Se at 2.40 Å and 3 Rh at 2.44 Å, where P had 1 Se at 2.31 Å and 3 Rh at 2.37 Å.", "n-type limit: 0.04 eV, counted from the conduction-band bottom into the gap. With the Fermi level there, P on Se (−) costs nothing. By HSE06's edges that is too near the edge to tell whether n-type doping is hindered. This is in the growth that favours n-type doping most, with chemical potentials, counted from the elements at 0 K, of −1.17 eV for Rh, −0.85 eV for P and −0.19 eV for Se, in equilibrium with solid RhSe₂ from the Materials Project and solid Rh₃Se₈ from the Materials Project.", "In that growth, with the Fermi level at the conduction-band bottom, the formation energies, in the order in which the acceptors would pin it, are −0.04 eV for P on Se (−), 1.21 eV for Se on P (3−), 1.52 eV for the Rh vacancy (3−), 2.19 eV for the P vacancy (4−, spin 1/2), 1.76 eV for the P vacancy (3−, spin 1), 3.00 eV for the P vacancy (5−), 0.67 eV for Se on P (−), 1.50 eV for the P vacancy (2−, spin 1/2), 3.46 eV for the Se vacancy (4−), 2.06 eV for the Rh vacancy (2−, spin 1/2), 3.18 eV for Rh on Se (3−), 2.86 eV for Rh on Se (2−, spin 1/2), 2.97 eV for the Se vacancy (2−), 5.32 eV for interstitial Rh (3−), 1.82 eV for the P vacancy (−), 5.11 eV for interstitial Rh (2−, spin 1/2), 2.71 eV for Rh on Se (−), 2.80 eV for the Rh vacancy (−, spin 1), 2.99 eV for Rh on P (−, spin 1/2), 3.10 eV for the Se vacancy (−, spin 1/2), 3.39 eV for Se on Rh (−), 4.62 eV for the PSe vacancy (−), 5.02 eV for interstitial Rh (−) and 6.03 eV for interstitial P (−). Where a defect costs more at a greater charge, by these energies it never takes that charge with the Fermi level in the gap. P on Se (−) has 1 P at 2.21 Å and 3 Rh at 2.45 Å, where Se had 1 P at 2.31 Å and 3 Rh at 2.51 Å.", "The P vacancy (3+), the P vacancy (2+), the Se vacancy (4+), the Se vacancy (3+), the PSe vacancy (3+), the PSe vacancy (2+), Rh on P (3+), Rh on Se (6+), Rh on Se (4+), P on Rh (4+), P on Se (3+), P on Se (2+), Se on P (3+) and Se on P (2+) are left out, since each doesn't hold that charge here, and takes electrons from the valence band or from distant atoms. The Se vacancy (3−), the PSe vacancy (3−), the PSe vacancy (2−), interstitial P (3−), interstitial P (2−), interstitial Se (2−), interstitial Se (−), Rh on P (2−), P on Rh (2−), P on Rh (−), P on Se (3−), P on Se (2−), Se on Rh (3−), Se on Rh (2−), Se on P (5−), Se on P (2−) and Se on P (4−) are left out, since each doesn't hold that charge here, and gives electrons to the conduction band or to distant atoms. Whether a defect holds a charge was tested only in PBEsol or r²SCAN, so a state that is left out might be held with the Fermi level between r²SCAN's band edge and HSE06's. Both limits lie beyond r²SCAN's own band edges, so such a state could pin the Fermi level sooner. A hole or an electron in a wide orbital that is made of a band's own states is taken to move with that band's edge from r²SCAN to HSE06. The formation energies above include that change, which is 0.29 eV for the Rh vacancy (4+, spin 1/2), 0.29 eV for interstitial P (4+, spin 1/2), 0.18 eV for interstitial Se (+, spin 1/2), 0.29 eV for interstitial Se (5+, spin 1/2), 0.29 eV for Rh on P (2+, spin 1), 1.16 eV for Rh on P (4+), 0.29 eV for Rh on Se (+, spin 1), 1.16 eV for Rh on Se (3+), 1.74 eV for Rh on Se (5+), 0.58 eV for Rh on Se (2+, spin 1/2), 0.29 eV for P on Rh (3+, spin 1/2), 0.58 eV for Se on Rh (3+), 0.29 eV for Se on Rh (2+, spin 1/2), 0.87 eV for Se on Rh (4+, spin 1/2), 0.53 eV for the P vacancy (3−, spin 1), 1.06 eV for the P vacancy (5−), 0.18 eV for the P vacancy (2−, spin 1/2), 0.71 eV for the P vacancy (4−, spin 1/2), 0.35 eV for the Se vacancy (2−), 0.71 eV for the Se vacancy (4−), 0.18 eV for the Se vacancy (−, spin 1/2), 0.35 eV for the PSe vacancy (−), 0.35 eV for interstitial Rh (3−), 0.18 eV for interstitial Rh (2−, spin 1/2), 0.35 eV for interstitial P (−), 0.18 eV for Rh on P (−, spin 1/2), 0.35 eV for Rh on Se (3−), 0.18 eV for Rh on Se (2−, spin 1/2), 0.35 eV for Se on Rh (−), 0.35 eV for Se on P (−) and 0.71 eV for Se on P (3−).", "The remaining notes are on the crystal's structure and ground state.", "The crystal lies 20 meV per atom above another structure of this formula, one from Alexandria in space group Pca2_1."]}, "run_times": {"this_property": ["Our DFT code, r²SCAN single point (12 atoms, 54 k-points): 7 s on 4 vCPUs (AMD EPYC).", "Our DFT code, HSE06 single point with band energies (12 atoms, 5×5×5 k-mesh, bands at 3 k-points): 1.7 min on 16 vCPUs (AMD EPYC).", "Our DFT code, r²SCAN single point with band energies (12 atoms, 5×5×5 k-mesh, bands at 4 k-points): 11 s on 4 vCPUs (AMD EPYC).", "Our DFT code, r²SCAN DFPT Γ-point phonons, permittivity and Born charges with their ground state (12 atoms, 5×5×5 k-mesh, further k-points of its own for the field's response): 39 s on 16 vCPUs (AMD EPYC).", "pydefect, finite-size charge corrections, 262 runs: 1 to 4 s each on 4 vCPUs, summing to 9.0 min.", "Its runs, timed or not, include those on the perfect crystal, and any on an element, but not those behind its hull of competing phases."]}}